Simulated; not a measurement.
{"formula": "TiSbTe", "space_group": "Immm", "property": "band gap", "method": {"name": "HSE06, without phonons or spin–orbit coupling, but for the values that name the coupling", "program": "dft", "known_error": "In our tests HSE06 closed several narrow gaps, of up to 0.3 eV, and an optical one of 0.75 eV. A zero can also be false where the real crystal has a lower symmetry."}, "notes": ["The calculation keeps the crystal's symmetry, so it could miss a gap that needs orbitals or charges to order, or atoms to pair."], "structure": {"cell": {"a": 3.771, "b": 5.689, "c": 13.045}, "sites": [["Ti", "4i", 0, 0, 0.3732], ["Sb", "4g", 0, 0.247, 0], ["Te", "4j", 0.5, 0, 0.2117]], "relaxed_in": "r²SCAN", "starting_structure": "a calculated one from the Alexandria database"}, "values": {"band_gap_eV": 0.0, "band_gap_with_spin_orbit_eV": 0.0}, "ground_state": {"method": "r²SCAN", "program": "dft", "energy_above_hull_meV_per_atom": 38, "band_gap_eV": 0.0, "band_gap_with_spin_orbit_eV": 0.0, "magnetic_order": "none"}, "notes_on_the_results": {"notes": ["The valence and conduction bands overlap, by at least 0.56 eV.", "When HSE06 is made self-consistent with spin–orbit coupling, any gap is still under 0.05 eV.", "The remaining notes are on the crystal's structure and ground state.", "Spin–orbit coupling takes the ground state's density of states at the Fermi level from 0.15 to 0.11 per eV per atom."]}, "run_times": {"this_property": ["HSE06 single point with band energies (6 atoms, 135 k-points, bands at 13 k-points): 55 s on 16 vCPUs (Intel Xeon).", "HSE06 single point (6 atoms, 135 k-points): 19 s on 16 vCPUs (Intel Xeon).", "HSE06+SOC single point with band energies (6 atoms, 135 k-points, bands at 3 k-points): 4.3 min on 16 vCPUs (Intel Xeon).", "Together these used 88 vCPU-minutes."]}}